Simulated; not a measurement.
{"material": "amorphous W₅₁Y₂₀Al₁₇Ta₁₂", "nominal_atomic_percent": {"Al": 17.0, "Ta": 12.0, "W": 51.0, "Y": 20.0}, "how_its_cells_were_made": "The learned potential PET-MAD-S 1.6 cooled 6 melts of about 100 atoms (starting temperature 3100 to 3800 K) at 34 to 42 K/ps, with its pressure corrected to DFT's, to 45% of their starting temperature, and then to 300 K in a few ps. VASP, in r²SCAN at one k-point, without spin, then relaxed each glass's atoms and volume at 0 K. So fast a quench leaves more disorder than a real glass has, and the composition may really crystallise or unmix.", "cell": "Number 5 of 6. One cell's values scatter about the glass's.", "atoms_in_the_cell": {"Al": 17, "Ta": 12, "W": 50, "Y": 19}, "structure": {"method": "A learned potential's quench, relaxed in r²SCAN by VASP.", "cubic_cell_side_angstrom": 12.4, "positions_angstrom": {"Al": [[0.22, 4.82, 9.42], [4.03, 6.46, 7.87], [5.61, 8.33, 7.76], [2.45, 4.26, 7.58], [9.16, 0.47, 10.74], [1.02, 11.22, 3.17], [2.8, 2.0, 0.38], [7.6, 1.68, 3.29], [2.34, 8.22, 4.0], [7.29, 4.88, 11.29], [0.62, 0.79, 8.7], [6.84, 11.73, 12.22], [1.19, 0.48, 11.32], [1.69, 5.35, 0.16], [7.06, 0.47, 9.29], [8.27, 11.41, 5.13], [7.37, 3.84, 4.46]], "Ta": [[1.8, 9.93, 11.33], [11.34, 2.36, 10.04], [3.43, 8.57, 9.56], [0.3, 2.64, 6.85], [8.95, 9.22, 3.13], [11.62, 5.19, 1.62], [2.09, 2.86, 10.07], [8.06, 3.81, 7.07], [5.33, 6.8, 10.39], [11.55, 11.51, 10.24], [12.28, 10.73, 0.64], [11.02, 7.11, 8.78]], "W": [[0.76, 0.94, 1.63], [0.3, 3.15, 12.23], [1.41, 6.93, 8.04], [9.24, 4.07, 2.73], [9.67, 3.44, 12.26], [5.0, 2.77, 3.51], [11.09, 0.82, 0.07], [9.5, 5.36, 5.42], [5.62, 0.18, 4.13], [6.14, 6.79, 0.54], [7.65, 11.58, 2.37], [11.18, 2.44, 2.25], [10.31, 8.39, 1.04], [2.91, 5.51, 10.04], [11.65, 4.08, 4.38], [5.04, 11.11, 1.94], [6.38, 9.77, 4.05], [11.35, 6.23, 11.61], [5.68, 1.28, 1.41], [10.34, 6.73, 3.45], [2.49, 6.25, 5.64], [8.68, 1.23, 1.03], [2.75, 11.78, 0.9], [9.77, 5.0, 10.17], [11.29, 8.97, 10.96], [6.96, 2.12, 11.69], [8.91, 6.0, 0.84], [4.79, 8.48, 2.48], [1.06, 7.32, 10.54], [0.81, 6.02, 3.66], [0.4, 9.38, 8.69], [0.59, 7.77, 0.69], [9.44, 10.71, 0.02], [6.93, 3.87, 1.52], [3.1, 1.16, 3.03], [0.63, 1.51, 4.32], [2.8, 8.85, 6.88], [12.31, 8.69, 2.93], [2.45, 9.36, 1.65], [10.5, 4.03, 7.69], [4.64, 9.63, 12.09], [0.11, 5.31, 6.46], [7.18, 9.19, 1.03], [8.4, 2.84, 9.56], [1.44, 3.53, 2.33], [4.76, 7.97, 5.22], [9.96, 1.39, 8.08], [8.8, 7.5, 11.23], [3.39, 7.37, 12.3], [2.23, 3.71, 4.8]], "Y": [[9.91, 1.91, 5.2], [7.75, 6.32, 8.53], [12.32, 11.62, 6.29], [4.44, 0.39, 10.88], [5.26, 3.51, 9.14], [9.52, 10.55, 8.3], [6.95, 9.59, 10.16], [3.4, 10.8, 4.72], [4.48, 4.2, 12.26], [3.21, 1.37, 6.36], [6.69, 1.58, 6.46], [10.61, 11.8, 2.96], [5.15, 4.75, 5.92], [3.82, 5.65, 2.73], [8.2, 8.3, 5.99], [5.8, 11.02, 6.98], [11.93, 8.21, 5.83], [7.08, 6.61, 3.35], [2.76, 11.32, 8.63]]}}, "density": {"method": "The volume that VASP's r²SCAN gave after the learned potential's quench.", "known_error": "Against 31 measured amorphous metals it was 3% high on average, and its root-mean-square error in a change was 9%.", "g_per_cm3": 11.8}, "resistivity": {"method": "Calculated by the Kubo–Greenwood formula, in r²SCAN without spin, by our plane-wave PAW DFT code, at 500 eV on a shifted 3×3×3 mesh. The formula's delta function is broadened to a half-width of 0.1 eV at 1/e of its height. The conductivity is averaged over the axes. The structure is VASP's relaxed one, with no thermal motion, so the temperature enters only by the Fermi function. Spin–orbit coupling, localisation beyond the cell, and a real sample's impurities, voids and surfaces are left out.", "known_error": "It narrowly missed our bar on 93 measured amorphous metals with under 40% of Mn, Fe and Co. It was about 10% low on average, and the root-mean-square error of the logarithm was 26% (32% among films), against 53% for one constant. By a split made afterwards, the 71 that are based on transition metals give 21% against 28%, with 83% of clearly different pairs in the right order, where our bar is 85%. All ten that measure over 300 µΩ cm came out at 0.4 to 0.7 of that. Only one of the 93 held nitrogen, and none was a boride or phosphide of an early transition metal.", "cautions": ["Some of these results are doubtful; see the notes after them."], "at_300_k_microohm_cm": 198.0, "at_other_broadenings_microohm_cm": {"0.05 eV": 208.0, "0.2 eV": 186.0, "0.4 eV": 172.0}, "notes_on_the_results": {"cautions": ["In this cell, Bragg reflections are stronger than in most of our glasses, and such partial order can lower the resistivity.", "In this cell, the program found no broadening at which the conductivity is level at 300 K.", "Among the checked alloys that were calculated at 100 to 200 µΩ cm, one constant did as well as this method (22%), so a small difference from another such alloy may not be real."]}}, "density_of_states": {"method": "Our sums over the same levels, in r²SCAN without spin, by our plane-wave PAW DFT code, each broadened by exp(−x²/s²) with s = 0.15 eV, and counting both spins.", "known_error": "It wasn't checked against measurements. A measured Sommerfeld coefficient is larger than the bare one, by the electrons' coupling to vibrations and spins.", "at_the_fermi_level_per_ev_and_atom": 0.69}, "run_times": ["r²SCAN ground state and Kubo–Greenwood sums in our DFT code (98 atoms): 303 s on 16 vCPUs (AMD EPYC)."]}